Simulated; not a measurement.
{"formula": "V4W4Mo", "space_group": "I4/mmm", "property": "optical response and colour of a metal", "method": {"name": "r²SCAN", "program": "dft", "known_error": "In our tests on 21 metals, its reflectance near 633 nm missed the measured one by 4 percentage points in the median, but by 19 to 28 in copper, TiN and AuAl₂, and in an earlier test by 38 in VN."}, "notes": ["The spectrum is that of independent particles, without local fields or spin–orbit coupling. The free electrons' damping isn't calculated, but taken as 0.1 eV. The transitions between bands are smeared by 0.1 eV, and their lifetimes, which would smooth peaks and dips, are left out.", "A reflectance is a flat surface's at normal incidence, and the colour is that of its mirror reflection in daylight. They and ε are means over polarisations. The film is free-standing and has that mean ε, and the sunlight is AM1.5G. The sphere is far smaller than the wavelength, and a value for a range is a mean over photon energy.", "The lowest plasmon is taken as the first energy at which ε₁ rises through zero with an ε₂ under 2, or under 5 if that zero is sharp. The strongest peak of energy loss can lie far higher. Over 8 eV ε₁ often grazes zero, so the plasmon can be many eV wide, and another zero could have counted. Its energy hasn't been tested against measurement."], "structure": {"cell": {"a": 9.238, "c": 3.103}, "sites": [["V", "8i", 0.3378, 0, 0], ["W", "8h", 0.3321, 0.3321, 0], ["Mo", "2a", 0, 0, 0]], "relaxed_in": "r²SCAN", "starting_structure": "a calculated one from the Alexandria database"}, "values": {"unscreened_plasma_energy_of_free_electrons_eV": 6.22, "least_unscreened_plasma_energy_over_polarisations_eV": 5.91, "polarisation_of_plasmon_and_onset": "along c", "lowest_plasmon_eV": 16.02, "interband_onset_eV": null, "reflectance_percent": {"450 nm": 56, "550 nm": 56, "633 nm": 59, "650 nm": 60}, "permittivity_at_633_nm": {"ε1": -2.3, "ε2": 25}, "interband_ε2": {"0.5 eV": 73, "0.75 eV": 45, "1 eV": 34, "1.25 eV": 32, "1.5 eV": 31, "2 eV": 24, "3 eV": 20, "5 eV": 19}, "plasmonic_quality_−ε1/ε2_at_633_nm": 0.09, "colour_CIELAB": {"L*": 80, "a*": 1, "b*": 1, "C*": 2}, "sunlight_absorbed_by_an_opaque_piece_percent": 35, "daylight_through_a_10_nm_film_percent": 18, "width_of_hyperbolic_range_eV": 0.0, "absorption_of_a_small_sphere_in_water_um2_per_um3": {"400 to 700 nm": 11, "700 to 1350 nm": 4.1}, "mean_interband_ε2_from_800_to_2500_nm": 39}, "ground_state": {"method": "r²SCAN", "program": "dft", "energy_above_hull_meV_per_atom": 42, "magnetic_order": "none"}, "notes_on_the_results": {"notes": ["The free electrons' plasma energy is 6.22 eV (5.9 across c and 6.8 along c). The plasmon is given for light polarised along c, where the crystal conducts best. That polarisation's ε₁ first rises through zero at 2.11 eV, but with an ε₂ of 24 that is too damped to count as a plasmon. The lowest zero that is sharp, or has little loss, is the plasmon at 16.02 eV.", "For light polarised along c, the ε₂ of the transitions between bands is already over 1 at 0.3 eV, the lowest energy that is looked at, so no onset is given. A clear window, in which it stays under 1 just above the plasmon, is looked for only where the plasmon lies under 5 eV.", "The absorption of a small sphere of it in water has no strong, clear peak between 0.5 and 5 eV, but rises to 26 μm² per μm³ by 5 eV. The sphere's plasmon needs ε₁ near −3.5 and a small ε₂.", "From 3.68 eV to 4.39 eV, ε₁ is negative for one polarisation and positive for another, and that is the widest of several such stretches. But to count as hyperbolic it has to be larger in size than ε₂ in both, and no such range is 0.05 eV wide. Within that stretch it comes nearest at 4.20 eV, where ε is 2.0 + 21i across c and −2.2 + 20i along c."]}, "run_times": {"this_property": ["r²SCAN single point with independent-particle optics (9 atoms, 648 k-points, 149 bands, k·p interpolation between the k-points): 2.0 min on 4 vCPUs (AMD EPYC)."]}}